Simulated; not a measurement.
{"formula": "TiFeSb", "space_group": "F-43m", "property": "Bader charges", "method": {"name": "r²SCAN, with Bader's analysis of the density", "program": "our DFT code", "known_error": "In our tests on over 100 crystals, our DFT code's and VASP's mean charges of an element differed by 0.01 e in the median, and by about 0.3 e at most, in perchlorates, where our DFT code's match a calculation with all the electrons."}, "notes": ["A Bader charge is not an oxidation state: in a salt it's usually smaller, and in an alloy it also counts how the atoms share the space.", "Our own script averages the atoms' charges, and gives any maximum of the density on a bond between two like atoms of a non-metal or metalloid to those atoms.", "Electrons between the atoms, as in an electride, count as an atom's unless the density has a maximum there.", "The values leave out spin–orbit coupling.", "The remaining notes are on the crystal's structure and ground state.", "r²SCAN puts the magnetic metals Cr, Fe and Co too low in energy beside many of their compounds, so one that has been made can seem unstable, most of all where that element is among its competing phases.", "r²SCAN can give a metal moments that are too large, or that the real one lacks, and can choose the wrong order."], "values": {"mean_charges_e": {"Ti": 1.26, "Fe": -0.57, "Sb": -0.69}, "mean_basin_volumes_Å3": {"Ti": 11.8, "Fe": 15.6, "Sb": 26.6}}, "structure": {"cell": {"a": 5.997}, "sites": [["Ti", "4a", 0, 0, 0], ["Fe", "4c", 0.25, 0.25, 0.25], ["Sb", "4b", 0.5, 0.5, 0.5]], "relaxed_in": "r²SCAN", "starting_structure": "a calculated one from the Materials Project"}, "ground_state": {"method": "r²SCAN", "program": "our DFT code", "energy_above_hull_meV_per_atom": 22, "magnetic_order": "ferrimagnetic"}, "run_times": {"this_property": ["Our DFT code, r²SCAN single point with Bader charges (3 atoms, 16×16×16 k-mesh, spin-polarised): 36 s on 4 vCPUs (AMD EPYC)."]}}